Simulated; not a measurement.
{"formula": "IrAuB", "space_group": "Fddd", "property": "optical response and colour of a metal", "method": {"name": "r²SCAN", "program": "dft", "known_error": "In our tests on 21 metals, its reflectance near 633 nm missed the measured one by 4 percentage points in the median, but by 19 to 28 in copper, TiN and AuAl₂, and in an earlier test by 38 in VN."}, "notes": ["The spectrum is that of independent particles, without local fields or spin–orbit coupling. The free electrons' damping isn't calculated, but taken as 0.1 eV. The transitions between bands are smeared by 0.1 eV, and their lifetimes, which would smooth peaks and dips, are left out.", "A reflectance is a flat surface's at normal incidence, and the colour is that of its mirror reflection in daylight. They and ε are means over polarisations. The film is free-standing and has that mean ε, and the sunlight is AM1.5G. The sphere is far smaller than the wavelength, and a value for a range is a mean over photon energy.", "r²SCAN puts the filled d bands of Au too high, so any transitions from them begin too low, in a true metal by some tenths of an eV.", "The lowest plasmon is taken as the first energy at which ε₁ rises through zero with an ε₂ under 2, or under 5 if that zero is sharp. The strongest peak of energy loss can lie far higher. Over 8 eV ε₁ often grazes zero, so the plasmon can be many eV wide, and another zero could have counted. Its energy hasn't been tested against measurement."], "structure": {"origin_choice": 2, "cell": {"a": 6.706, "b": 9.273, "c": 10.244}, "sites": [["Ir", "16g", 0.125, 0.125, 0.4901], ["Au", "16c", 0, 0, 0], ["B", "16f", 0.125, 0.4473, 0.125]], "relaxed_in": "r²SCAN", "starting_structure": "a calculated one from the Alexandria database"}, "values": {"unscreened_plasma_energy_of_free_electrons_eV": 3.43, "least_unscreened_plasma_energy_over_polarisations_eV": 2.83, "polarisation_of_plasmon_and_onset": "along a", "lowest_plasmon_eV": 17.6, "interband_onset_eV": null, "reflectance_percent": {"450 nm": 48, "550 nm": 49, "633 nm": 53, "650 nm": 52}, "permittivity_at_633_nm": {"ε1": 5.1, "ε2": 23}, "interband_ε2": {"0.5 eV": 62, "0.75 eV": 36, "1 eV": 23, "1.25 eV": 21, "1.5 eV": 21, "2 eV": 22, "3 eV": 14, "5 eV": 8.6}, "colour_CIELAB": {"L*": 76, "a*": 1, "b*": 2, "C*": 2}, "sunlight_absorbed_by_an_opaque_piece_percent": 46, "daylight_through_a_10_nm_film_percent": 23, "width_of_hyperbolic_range_eV": 0.0, "absorption_of_a_small_sphere_in_water_um2_per_um3": {"400 to 700 nm": 13, "700 to 1350 nm": 5.2}, "mean_interband_ε2_from_800_to_2500_nm": 29}, "ground_state": {"method": "r²SCAN", "program": "dft", "energy_above_hull_meV_per_atom": 79, "magnetic_order": "none"}, "notes_on_the_results": {"notes": ["The free electrons' plasma energy is 3.43 eV (4.3 along a, 2.8 along b and 3.0 along c). The plasmon is given for light polarised along a, where the crystal conducts best. That polarisation's ε₁ first rises through zero at 1.64 eV, but with an ε₂ of 14 that is too damped to count as a plasmon. The lowest zero that is sharp, or has little loss, is the plasmon at 17.60 eV.", "For light polarised along a, the ε₂ of the transitions between bands is already over 1 at 0.3 eV, the lowest energy that is looked at, so no onset is given. A clear window, in which it stays under 1 just above the plasmon, is looked for only where the plasmon lies under 5 eV.", "At 633 nm, depending on the polarisation, it reflects 51% along a, 57% along b and 51% along c, a contrast of 6 points.", "The absorption of a small sphere of it in water has no strong, clear peak between 0.5 and 5 eV, but rises to 42 μm² per μm³ by 5 eV. The sphere's plasmon needs ε₁ near −3.5 and a small ε₂.", "From 0.52 eV to 1.63 eV, ε₁ is negative for one polarisation and positive for another, and that is the widest of several such stretches. But to count as hyperbolic it has to be larger in size than ε₂ in both, and no such range is 0.05 eV wide. Within that stretch it comes nearest at 1.20 eV, where ε is −17 + 23i along a, 20 + 18i along b and 11 + 26i along c.", "The remaining notes are on the crystal's structure and ground state.", "The crystal's relaxation began in space group Fdd2 with 12 atoms in the primitive cell, and ended within 0.03 Å of the higher symmetry of space group Fddd."]}, "run_times": {"this_property": ["r²SCAN single point with independent-particle optics (12 atoms, 8×8×8 k-mesh, 150 bands, k·p interpolation between the k-points): 2.7 min on 4 vCPUs (AMD EPYC)."]}}